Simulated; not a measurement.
{"subject": "Diffusion of one Rh adatom on Ir(100)", "series": ["Adatoms on Ir(100), in which the adatom changes", "Rh adatoms on metals' fcc (100) faces, in which the substrate's metal changes"], "substrate": "The cell has Ir₈₀ and one adatom, in 10.84 × 10.84 Å at 90°, and is 23.2 Å high. It was cut from the fcc crystal (a = 3.834 Å in r²SCAN+rVV10), with close-packed rows along x, and its lowest 32 atoms are held. The clean slab was relaxed in each semilocal method, also from one random shake, which found nothing lower by over 0.02 eV. No other reconstruction was tried, whatever the real face does.", "method": {"r²SCAN+rVV10": "Plane-wave PAW in the DFT code, with a cutoff of 570 eV (the middle of a smooth one), 3 × 3 k-points centred on Γ, Gaussian smearing of 0.15 eV extrapolated to zero, and a dipole correction. Spin is collinear, with a free moment. Each site and saddle is converged to 0.03 eV/Å on DFT's own forces, and each saddle's DFT curvature along its path is negative or nearly zero, unless a doubt says otherwise. Forces had an SCF tolerance of 1e-6 eV an atom, which is looser than the default. Each energy had the default, and the program's search for lower electronic states.", "PBEsol": "Converged in the same way at its own lattice constant (-0.1%), with a cutoff of 420 eV. Its points began at r²SCAN+rVV10's, and it had no search of its own for other sites or paths.", "RPBE": "Converged in the same way at its own lattice constant (+1.4%), with a cutoff of 420 eV. Its points began at r²SCAN+rVV10's, and it had no search of its own for other sites or paths.", "search": "The learned potential PET-MAD-S v1.6.0 and then PET-OMAD-S v1.0.0, corrected to this case's 17 r²SCAN+rVV10 points, proposed the structures. From 5 unlike places it found 1 site and traced 1 path between sites, and 2 exchanges with one surface atom, of which DFT followed the lowest if it came within about 0.6 eV of the hops. Every energy here is DFT's, but which sites a saddle joins, and the stability of each point in other directions, rest on that corrected potential.", "left_out": "The energies have no zero-point or thermal part, and no spin–orbit coupling. The cell is neutral, and the surface has no defects but those named."}, "known_errors": ["Against 87 measured barriers on flat faces, mostly of metals, r²SCAN+rVV10's median error is 26% (0.08 eV), more often too high than too low, which misses our mark of 20%. Between cases that share an adatom or a substrate and differ by over 0.1 eV, it has the right order in 169 of 186 pairs, with a mean error of 47% of the mean difference. The measurements have errors too, and those of different laboratories sometimes differ severalfold. On the 67 that all three have, the median errors are 25% in r²SCAN+rVV10, 26% in PBEsol and 19% in RPBE.", "Against 26 measured adsorption energies of metal atoms, nearly all on metals, r²SCAN+rVV10's median error is 26% (0.53 eV; always guessing the measured median gives 15%), and it binds too strongly in 21. That misses our mark of 10%.", "A harder search from other starts, begun on another potential, was made for 24 random cases of this sort. It changed none of 31 barriers by over 0.03 eV, and 2 more had a value in only one of the searches. Rearranged structures are only met by chance, and it met one over 0.1 eV below the usual search's lowest in 1 of those cases. In one its lowest site was 1.6 eV (20%) higher.", "In 15 random cases on flat metals, two more layers with a finer k-mesh and more vacuum changed barriers by a mean of 0.01 eV (2% of their mean size) and at most 0.03 eV, and adsorption energies by a mean of 0.04 eV (1% or less of their mean size) and at most 0.14 eV. In 1 case the larger cell gave no barrier. In one more the two cells' lowest sites were unlike structures, 2.8 eV apart.", "In 11 random cases on flat metals, a wider cell changed barriers by a mean of 0.01 eV (3% of their mean size) and at most 0.07 eV, and adsorption energies by a mean of 0.04 eV (1% of their mean size) and at most 0.11 eV. In one more the two cells' lowest sites were unlike structures, 1.1 eV apart."], "meanings": "An adsorption energy is from the clean slab and the free atom, and is negative where the atom binds. A barrier for hopping is the highest saddle on the lowest route that was found from the adatom's lowest site to a copy of it, less that site's energy. A structure counts as rearranged, and not as a site, if an atom of the slab has left its place, or if the adatom lies over 2 Å below where it would touch the slab from above (by covalent radii). In an exchange the adatom takes a surface atom's place, and that atom becomes the adatom. Its barrier also counts from the lowest site.", "energies_eV": {"barrier for hopping, in the easiest direction": {"r²SCAN+rVV10": 1.06, "PBEsol": 1.091, "RPBE": 0.95}, "barrier for exchange with a surface atom": {"r²SCAN+rVV10": 1.073, "PBEsol": 1.186, "RPBE": 0.984}, "adsorption energy": {"r²SCAN+rVV10": -5.592, "PBEsol": -6.345, "RPBE": -4.918}}, "agreement_between_methods": ["The barrier for hopping spans 0.141 eV among these 3 methods, or 14% of their mean size.", "The adsorption energy spans 1.427 eV among these 3 methods, or 25% of their mean size.", "Of the easiest hop and exchange, the easiest hop is lower in PBEsol and RPBE, while the two lie within 0.02 eV in r²SCAN+rVV10.", "They agree on the sign of each energy that more than one of them gives."], "rates_per_second": {"about": "At 25, 100, 250 and 400 °C, for crossing one copy of that saddle from the site that its barrier counts from, by transition-state theory with no tunnelling or recrossing. Every method takes r²SCAN+rVV10's prefactors, which treat the adatom alone, on a held slab, as a quantum harmonic oscillator. The prefactors haven't been checked against measurements, and an error of 0.1 eV in a barrier changes a rate 49-fold at 25 °C and 5.6-fold at 400 °C.", "hopping, in the easiest direction": {"prefactor": "2.8e12, 2.8e12, 2.8e12, 2.8e12 (from vibrations of 3.4, 3.4 and 5.9 THz at the site, and 4.2 and 5.9 THz across the saddle)", "r²SCAN+rVV10": "3.4e-6, 1.4e-2, 1.7e2, 3.3e4", "PBEsol": "1.0e-6, 5.2e-3, 8.8e1, 1.9e4", "RPBE": "2.5e-4, 4.2e-1, 2.0e3, 2.2e5", "fastest_over_slowest": "2.4e2, 80, 23, 11"}, "exchange with a surface atom": {"prefactor": "2.8e12, 2.8e12, 2.8e12, 2.8e12 (assumed to be that for hopping in the easiest direction, so these rates may be tenfold off or more)", "r²SCAN+rVV10": "2.1e-6, 9.1e-3, 1.3e2, 2.6e4", "PBEsol": "2.6e-8, 2.7e-4, 1.1e1, 3.7e3", "RPBE": "6.6e-5, 1.5e-1, 9.4e2, 1.2e5", "fastest_over_slowest": "2.6e3, 5.3e2, 88, 33"}}, "routes_in_r²SCAN+rVV10": {"barrier for hopping, in the easiest direction": "Routes of this height span the whole plane. On the corrected potential one of them has 1 move, of 2.7 Å, and advances by (-2.7, 0.0) Å.", "barrier for exchange with a surface atom": "On the corrected potential the Ir atom that is pushed out ends 3.9 Å from where the adatom was."}, "sites_and_saddles_in_r²SCAN+rVV10": {"lowest site": {"place": "a fourfold hollow", "nearest_neighbours_A": "4 Ir at 2.56", "height_over_the_clean_slab's_outermost_atom_A": 1.71, "most_displaced_atom_of_the_slab": "Ir, by 0.05 Å", "adatom's_Bader_charge_e": 0.07, "adatom's_Hirshfeld_moment_muB": 0.0, "change_in_the_work_function_eV": -0.44, "atoms_around_the_adatom_A": "Rh 0.00 0.00 0.00; Ir 1.37 1.37 -1.67; Ir -1.37 -1.37 -1.67; Ir -1.37 1.37 -1.67; Ir 1.37 -1.37 -1.67; Ir 0.00 0.00 -3.52"}, "saddle of the hop": {"energy_over_the_lowest_site_eV": 1.06, "place": "a bridge", "nearest_neighbours_A": "2 Ir at 2.37", "height_over_the_clean_slab's_outermost_atom_A": 1.87, "most_displaced_atom_of_the_slab": "Ir, by 0.15 Å", "adatom's_Bader_charge_e": 0.12, "adatom's_Hirshfeld_moment_muB": 0.9, "cell's_moment_muB": 1.25, "change_in_the_work_function_eV": -0.47, "adatom's_rough_share_of_the_motion_along_the_path": 0.97, "atoms_around_the_adatom_A": "Rh 0.00 0.00 0.00; Ir -1.50 0.00 -1.83; Ir 1.50 0.00 -1.83; Ir -1.37 2.71 -1.85; Ir 1.37 2.71 -1.85; Ir -1.37 -2.71 -1.85; Ir 1.37 -2.71 -1.85; Ir 0.00 1.35 -3.65; Ir 0.00 -1.35 -3.65"}, "saddle of the exchange": {"energy_over_the_lowest_site_eV": 1.073, "nearest_neighbours_A": "1 Ir at 2.39, 2 Ir at 2.43", "height_over_the_clean_slab's_outermost_atom_A": 1.0, "most_displaced_atom_of_the_slab": "Ir, by 2.03 Å, with its neighbours 1 Rh at 2.39, 2 Ir at 2.43, 1 Ir at 2.80 Å", "adatom's_Bader_charge_e": 0.14, "adatom's_Hirshfeld_moment_muB": 0.15, "cell's_moment_muB": 0.34, "change_in_the_work_function_eV": -0.16, "adatom's_rough_share_of_the_motion_along_the_path": 0.82, "atoms_around_the_adatom_A": "Rh 0.00 0.00 0.00; Ir -1.66 -1.66 0.44; Ir -0.68 2.12 -0.98; Ir 2.12 -0.68 -0.98; Ir 0.68 0.68 -2.77; Ir 2.06 2.06 -0.99; Ir -2.01 0.70 -2.79; Ir 0.70 -2.01 -2.79; Ir -3.35 -0.65 -0.98; Ir -0.65 -3.35 -0.98; Ir -2.01 -2.01 -2.83; Ir -3.37 2.06 -1.01; Ir 2.06 -3.37 -1.01"}, "end of the exchange": {"nearest_neighbours_A": "1 Ir at 2.56, 1 Ir at 2.64, 2 Ir at 2.69, 2 Ir at 2.70, 1 Ir at 2.73, 2 Ir at 2.77", "height_over_the_clean_slab's_outermost_atom_A": 0.09, "most_displaced_atom_of_the_slab": "Ir, by 2.57 Å, with its neighbours 1 Ir at 2.49, 2 Ir at 2.51, 1 Rh at 2.56 Å", "place": "in the place of the atom that it pushed out", "adatom's_Bader_charge_e": 0.1, "adatom's_Hirshfeld_moment_muB": 0.18, "cell's_moment_muB": 1.7, "change_in_the_work_function_eV": -0.35, "atoms_around_the_adatom_A": "Rh 0.00 0.00 0.00; Ir -1.43 -1.43 1.57; Ir 1.31 1.31 -1.88; Ir 1.32 -1.39 -1.88; Ir -1.39 1.32 -1.88; Ir 2.70 -0.03 -0.09; Ir -0.03 2.70 -0.09; Ir -1.40 -1.40 -1.89; Ir -0.01 -2.77 -0.01; Ir -2.77 -0.01 -0.01; Ir 2.67 2.67 -0.09; Ir -0.04 -0.04 -3.82; Ir 2.68 -2.76 -0.09; Ir -2.76 2.68 -0.09; Ir -2.79 -2.79 -0.02"}}, "clean_surface": {"work_function_eV": {"r²SCAN+rVV10": 5.73, "PBEsol": 5.68, "RPBE": 5.4}, "top_layer's_d_band_centre_from_the_Fermi_level_eV": {"r²SCAN+rVV10": {"Ir": -2.19}}}, "free_atom": {"moment_muB": {"r²SCAN+rVV10": 3.0, "PBEsol": 3.0, "RPBE": 3.0}}, "run_times": ["r²SCAN+rVV10 relaxation of a bulk metal in the DFT code (1 atoms): 12 s on 8 vCPUs (AMD EPYC).", "r²SCAN+rVV10 relaxation of a clean slab (80 atoms): 676 s on 16 vCPUs (AMD EPYC).", "search for sites and paths on the learned potential PET-MAD-S v1.6.0 (81 atoms): 175 s on 8 vCPUs (Intel Xeon).", "r²SCAN+rVV10 single points that steer the search in the DFT code, 4 runs (81 atoms): 264 to 354 s each on 16 vCPUs (AMD EPYC).", "search for sites and paths on the learned potential PET-OMAD-S v1.0.0, corrected to the DFT points so far, 6 runs (81 atoms): 60 to 111 s each on 8 vCPUs (AMD EPYC).", "r²SCAN+rVV10 points that settle a minimum, and its search for lower states, in the DFT code, 2 runs (81 atoms): 650 to 829 s each on 16 vCPUs (AMD EPYC).", "r²SCAN+rVV10 points that settle a saddle, and its search for lower states, in the DFT code, 2 runs (81 atoms): 865 to 1,559 s each on 16 vCPUs (AMD EPYC).", "r²SCAN+rVV10 single point of a clean slab, with the search for lower states, in the DFT code (80 atoms): 773 s on 16 vCPUs (AMD EPYC).", "r²SCAN+rVV10 states of a free atom in the DFT code (1 atoms): 56 s on 8 vCPUs (AMD EPYC).", "r²SCAN+rVV10 single points for the adatom's vibrations in the DFT code, 2 runs (81 atoms): 341 to 1,144 s each on 16 vCPUs (AMD EPYC).", "PBEsol relaxation of a bulk metal in the DFT code (1 atoms): 8 s on 8 vCPUs (AMD EPYC).", "PBEsol relaxation of a clean slab, 2 runs (80 atoms): 42 to 250 s each on 16 vCPUs (AMD EPYC).", "PBEsol single point of a clean slab, with the search for lower states, in the DFT code (80 atoms): 277 s on 16 vCPUs (AMD EPYC).", "PBEsol states of a free atom in the DFT code (1 atoms): 15 s on 8 vCPUs (AMD EPYC).", "PBEsol points that settle a minimum, and its search for lower states, in the DFT code (81 atoms): 341 s on 16 vCPUs (AMD EPYC).", "PBEsol points that settle a saddle, and its search for lower states, in the DFT code, 2 runs (81 atoms): 473 to 600 s each on 16 vCPUs (AMD EPYC).", "RPBE relaxation of a bulk metal in the DFT code (1 atoms): 9 s on 8 vCPUs (AMD EPYC).", "RPBE relaxation of a clean slab, 2 runs (80 atoms): 30 to 284 s each on 16 vCPUs (AMD EPYC).", "RPBE single point of a clean slab, with the search for lower states, in the DFT code (80 atoms): 300 s on 16 vCPUs (AMD EPYC).", "RPBE states of a free atom in the DFT code (1 atoms): 13 s on 8 vCPUs (AMD EPYC).", "RPBE points that settle a minimum, and its search for lower states, in the DFT code (81 atoms): 316 s on 16 vCPUs (AMD EPYC).", "RPBE points that settle a saddle, and its search for lower states, in the DFT code, 2 runs (81 atoms): 454 to 578 s each on 16 vCPUs (AMD EPYC)."]}